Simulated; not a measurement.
{"formula": "MgGa2Ge2", "space_group": "P-3m1", "property": "relaxed structure and formation energy", "method": {"name": "r²SCAN", "program": "dft", "known_error": "On alloys and other crystals with few anions or none in our tests, it missed measured formation enthalpies by 0.05 eV per atom and volumes by 1.5% on average. Its competing phases and elements may have used any of our builds. Put on one zero, their energies agreed within 0.13 meV per atom in nine of ten, but about one magnetic run in fifty ended in another state."}, "notes": ["A learned potential took the relaxation's first steps, and DFT finished it. No distortion of lower symmetry was looked for, except any that an order of spins or orbitals brings, so the crystal may be unstable against one.", "The hull is built from a list of measured and predicted phases of these elements, in the same method. Most of those were relaxed by a learned potential and then loosely by DFT, which in a few left the potential's cell as it was.", "The states at the Fermi level are averaged over about 0.1 eV.", "The formation energy is relative to hcp Mg, α-Ga and diamond Ge.", "Our list of phases has no other structure of this formula, so none was compared."], "structure": {"cell": {"a": 4.089, "c": 6.915}, "sites": [["Mg", "1a", 0, 0, 0], ["Ga", "2d", "1/3", "2/3", 0.3649], ["Ge", "2d", "1/3", "2/3", 0.7604]], "relaxed_in": "r²SCAN", "before_relaxation": {"source": "a calculated one from the Alexandria database", "space_group": "P-3m1", "cell": {"a": 4.165, "c": 6.894}, "sites": [["Mg", "1a", 0, 0, 0], ["Ga", "2d", "1/3", "2/3", 0.3668], ["Ge", "2d", "1/3", "2/3", 0.7671]]}}, "values": {"formation_energy_eV_per_atom": -0.027, "energy_above_hull_meV_per_atom": 78, "cohesive_energy_eV_per_atom": 3.06, "band_gap_eV": 0.0, "states_at_fermi_level_per_eV_per_atom": 0.24, "unenhanced_sommerfeld_coefficient_mJ_per_K2_per_mol_of_atoms": 0.58, "density_g_per_cm3": 5.12, "volume_Å3_per_atom": 20.03, "magnetic_order": "none", "dimensions_of_bonding": 3, "is_polar": false, "nearest_neighbours_Å": {"Ga–Ge": 2.51, "Mg–Ge": 2.88}, "neighbours": {"Mg": "6 Ge at 2.88 Å [octahedron]", "Ga": "4 Ge (3 at 2.51 and 1 at 2.73 Å) and 3 Ga at 3.01 Å", "Ge": "4 Ga (3 at 2.51 and 1 at 2.73 Å) and 3 Mg at 2.88 Å"}, "shortest_distances_of_other_pairs_Å": {"Mg–Ga": 3.46}, "lowest_mixture_of_other_formulas": [{"formula": "Ga", "share_of_atoms": 0.4}, {"formula": "Mg2Ge", "space_group": "Fm-3m", "share_of_atoms": 0.3, "formation_energy_eV_per_atom": -0.351, "structure_is_from": "the Materials Project"}, {"formula": "Ge", "share_of_atoms": 0.3}], "energy_above_that_mixture_meV_per_atom": 78}, "notes_on_the_results": {"notes": ["The relaxed crystal is itself among the listed phases, one built by analogy with a form of MgAl₂Ge₂.", "No moments survive from a start with parallel spins.", "Its electrons could fill whole bands, but these overlap the next by at least 1.15 eV."]}, "run_times": {"relaxation_and_ground_state": ["The learned potential PET-MAD, first guess at the structure, which DFT may not use (5 atoms): 13 s on 4 vCPUs (AMD EPYC).", "r²SCAN single point, 4 runs (5 atoms): from 6 s (375 k-points, light settings) to 9 s (1,029 k-points) on 4 vCPUs (AMD EPYC), summing to 31 s.", "r²SCAN relaxation (5 atoms, 450 k-points, 5 steps): 13 s on 4 vCPUs (AMD EPYC).", "r²SCAN single point with band energies (5 atoms, 450 k-points, bands at 274 k-points): 17 s on 4 vCPUs (AMD EPYC).", "Together these used 4.9 vCPU-minutes."]}}